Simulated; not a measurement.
{"formula": "VAgAu4", "space_group": "Pmmm", "property": "Mössbauer parameters", "of": {"nucleus": "197Au"}, "method": {"name": "r²SCAN", "program": "dft", "known_error": "Those of linear gold(I) were 11 to 38% too small, and those of square-planar gold(III) up to 1.9 mm/s off, most of all where the measured one is near zero. These runs use the DFT code's usual PAW data, as the ground state did."}, "notes": ["The hyperfine field rests on the calculated magnetic order, leaves out its orbital and dipolar parts, which can be as large, and isn't given as a value. It has hardly been tested at this nucleus, and may be several times off.", "Spin–orbit coupling is left out, which can move the gradients at and beside Au. In our tests it moved some heavy elements' by next to nothing, and Bi's in Bi₂Se₃ by over half.", "The gradients are those of the magnetic state, whose order, uneven filling of the orbitals or slight distortion can give a site a gradient or an asymmetry that the structure's symmetry forbids.", "The remaining notes are on the crystal's structure and ground state.", "r²SCAN can give a metal moments that are too large, or that the real one lacks, and can choose the wrong order."], "structure": {"cell": {"a": 3.06, "b": 3.779, "c": 8.878}, "sites": [["V", "1a", 0, 0, 0], ["Ag", "1h", 0.5, 0.5, 0.5], ["Au", "2q", 0, 0, 0.3299], ["Au", "2t", 0.5, 0.5, 0.1581]], "relaxed_in": "r²SCAN", "starting_structure": "a calculated one from the Alexandria database"}, "values": {"sites": {"Au1": {"isomer_shift_mm_per_s": null, "quadrupole_splitting_mm_per_s": 0.4, "Vzz_1e21_V_per_m2": 3.68, "asymmetry": 0.44, "Vzz_axis": "along b", "contact_hyperfine_field_T": null}, "Au2": {"isomer_shift_mm_per_s": null, "quadrupole_splitting_mm_per_s": -0.94, "Vzz_1e21_V_per_m2": -8.78, "asymmetry": 0.24, "Vzz_axis": "along c (along its bonds to Ag and Au)", "contact_hyperfine_field_T": null}}}, "ground_state": {"method": "r²SCAN", "program": "dft", "energy_above_hull_meV_per_atom": 30, "magnetic_order": "antiferromagnetic"}, "notes_on_the_results": {"notes": ["The parameters are for atoms at rest. Velocities are for the γ ray of 77.3 keV. The splitting has the sign of eQVzz, for the ground level's tabulated quadrupole moment Q of +547 mb (Stone, IAEA, INDC(NDS)-0833, 2021). A site's number counts its element's sites in the structure's order.", "At Au1 the isomer shift comes out as +0.72 mm/s.", "At Au1 the calculation gives a contact hyperfine field of size 53.1 T.", "At Au2 the isomer shift comes out as +2.40 mm/s.", "At Au2 the calculation gives a contact hyperfine field of zero.", "By Löwdin's projections in the DFT code, Au1's d orbitals hold 9.78 electrons, and dxy + dx²−y² − (dxz + dyz)/2 − dz² is −0.01, with z along the axis of Vzz; Au2's d orbitals hold 9.69 electrons, and dxy + dx²−y² − (dxz + dyz)/2 − dz² is 0.00, with z along the axis of Vzz. These counts move charge from anions to cations, so they compare only between sites with like neighbours, and to about 0.03 electron. A positive imbalance makes Vzz more positive, but uneven p orbitals, which aren't counted, often outweigh it.", "The isomer shift is against a source in Pt, from the density at the nucleus by a straight line that is fitted to the measured shifts of 12 sites. It misses those by nearly a fifth of their range, so the shift isn't given as a value."]}, "run_times": {"this_property": ["r²SCAN single point with electric field gradients (12 atoms, 960 k-points, spin-polarised): 63 s on 16 vCPUs (Intel Xeon).", "r²SCAN single point with electric field gradients on a coarser k-mesh as a check (12 atoms, 500 k-points, spin-polarised): 30 s on 16 vCPUs (Intel Xeon).", "r²SCAN single point (12 atoms, 500 k-points, spin-polarised): 38 s on 16 vCPUs (AMD EPYC).", "Together these used 35 vCPU-minutes."]}}